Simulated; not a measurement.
{"subject": "A step of wet etching: the Si–O bond of Si((CH₂)₃NH₂)(OH)₂–OSiH₃, attacked in water by F⁻, with 3 further water molecules", "context": "The cluster is a free molecule that stands for one site of a low-k film or a silane's monolayer, with no lattice to hold it. The etchant is met in ammonium fluoride and buffered HF. Clusters and etchants are crossed systematically, so this needn't be a workable etch, and one step's rate isn't a film's etch rate.", "cluster_smiles": "NCCC[Si:1](O)(O)[O:2][SiH3]", "etchant_smiles": "[F-:3]", "numbered_atoms": "1 is the centre, 2 leaves it, and 3 or an atom like it attacks. Protons on N, O, S and halogens are free to move, so the names are of the starting forms.", "total_charge": -1, "method": {"search": "A learned potential (OrbMol-v2), with a correction for the solvent that we fitted to DFT, searched at random for the complexes, intermediates and saddles, with protons passing directly or by way of the other molecules. It kept only paths on which the named etchant breaks the named bond, though a water may bind the centre too, and which leave the cluster's other bonds whole. So an attack by another of the molecules, on another bond or on a capping group may be faster. Most of that search ran on a quicker network that we taught to copy the potential, which then refined the lowest. All structures are closed shells, so no path by way of radicals, or of the solid's own electrons and holes, was searched.", "structures_and_vibrations": "B3LYP-D4 in PySCF, in a C-PCM continuum of water with SMD's radii (but at least 2 Å for metals), then converged the lowest candidates, followed each saddle downhill to both its ends by relaxations in short steps, and gave the vibrations, by differences of its forces. Its basis is def2-SVP on H to F, and def2-TZVP on heavier atoms without the main groups' f functions, with diffuse functions on N, chalcogens and halogens. Every structure, vibration and energy here is from DFT or beyond. ", "energies": "Final energies are single points by PySCF, in the def2-TZVPD basis with density fitting, in SMD's continuum of water at 25 °C, with SMD18's radii for Br and I and at least 2 Å for each metal. Elements past Kr have def2's scalar-relativistic core potentials, and there is no other relativity, no spin–orbit coupling and no counterpoise correction. The second continuum is C-PCM, with 1.2 times the van der Waals radii (1.32 Å for H, and at least 2.4 Å for metals) and no surface tensions. The values in a vacuum are on the same structures. There most ions with two or more negative charges don't bind their last electrons, which only the basis holds in. CCSD(T) is a composite estimate of its basis limit in a vacuum, with ωB97M-V's solvation energy added: Hartree–Fock in quadruple zeta, MP2's correlation extrapolated from triple and quadruple zeta (both by PySCF), and Psi4's DLPNO-CCSD(T) less its local MP2 in triple zeta, with its normal cut-offs, but for a tight one on pairs and looser ones on triples. The bases are jun-cc-pV(n+d)Z for H, B to F and Al to Cl, cc-pwCVnZ for the d block, and aug-cc-pwCVnZ less its highest diffuse shell for the heavier p block, with core potentials from Cu on. The d block's outer cores and the heavier p block's d shells are correlated, and other cores are frozen. On 14 small reactions of ours, the local approximation was 0.014 eV (0.6% of their mean size) from canonical CCSD(T) on average, and at most 0.04 eV (3%), and bound every complex a little too weakly.", "charges_and_bond_orders": "Charges, Wiberg's bond orders (both in intrinsic atomic orbitals) and frontier levels are ωB97M-V's in SMD. Atoms are numbered by their lines in that point's own structure, and angles are in degrees.", "free_energies": "A free energy adds to each method's energy the zero-point and thermal terms of a rigid rotor and harmonic oscillator, with Grimme's free-rotor entropy for soft modes, at 1 mol/L. Each state is the lowest arrangement that was found for it, with no symmetry number or entropy of conformers, so values are for one bond. Changes of conformer and of hydrogen bonds, the moves of protons away from an intermediate's centre or within the reactants' and products' complexes, and a metal's uptake of water are all taken to be fast.", "barriers_and_rates": "The barrier is the largest rise in free energy along the path, from the separate reactants, their complex, or any intermediate that is reached before that rise's top. B3LYP-D4, with estimated thermal terms, judges which minima off the path are so reached. But where such a minimum seemed deep enough to raise the barrier, and its way in lay within about 30 kJ/mol of that top, ωB97M-V at 25 °C settles it for all methods. Every method's barrier is along the path that is lowest by ωB97M-V, which needn't be its own lowest. Rates are Eyring's, with no tunnelling or recrossing. The continuum is that of pure water at 25 °C at every temperature, which is a rough stand-in for a hot or concentrated bath, and its own entropy is counted in the energy. Bringing molecules together costs a gas's entropy here, so a barrier from the separate reactants probably grows too fast with temperature, by roughly 15 kJ/mol in 100 K, and these rates give no reliable activation energy."}, "known_errors": "These calculations missed their check against measurements, in every method. On 31 measured rates of molecules in water, ωB97M-V's barriers are 13 kJ/mol (17%) off on average, which is over a hundredfold in rate. It orders 49 of 53 clearly different pairs of molecules' rates rightly, but its differences are about as far off as the measured ones are large. Against 19 etch rates of Si, Ge and their compounds, each taken as one site's barrier, it's 27 kJ/mol (30%) off, and orders only 16 of 21 clear pairs rightly, so it doesn't predict selectivities. Its 22 activation energies are 30 kJ/mol (51%) too low on average. No molecule tested an oxidation, fluoride's attack on Si, or any bond of Si or Ge but Si–O, and nothing tested HfO₂, ZrO₂, a low-k film or any III–V compound but AlN. For Si–O bonds, ωB97M-V's barriers are 13 kJ/mol (19%) too high on average for four methylsiloxanes with H₃O⁺ and OH⁻, but 30 (30%) too low against six etch rates of silica. In our own tests, three new searches in place of the one, with an earlier and less thorough way of following them up, moved 102 barriers by 4 kJ/mol (6%) on average, 13 of them by over 10, and by at most 26. Converging and vibrating the structures again in a triple-zeta basis on every atom moved 21 smaller cases' barriers by 1.2 kJ/mol (1.4%) on average, and by at most 4. The forces leave out the grid's response. Adding it, on a finer grid, moved 34 structures' free energies by 0.3 kJ/mol on average (0.4% of a typical barrier), and by at most 3.", "separate_reactants": {"about": "The zero of every level is the cluster alone at 1 mol/L, and the etchant together with its waters at 1 mol/L, each in the continuum.", "cluster": {"centre": "Si5", "centre's_charge": 1.84, "centre's_neighbours": [{"atoms": "Si5–O8", "group": "O(Si), which leaves", "length_ang": 1.643, "bond_order": 0.7, "charge": -1.02, "hydrogen_bonds_accepted": 0}, {"atoms": "Si5–C4", "group": "CH₂(C)", "length_ang": 1.858, "bond_order": 0.76, "charge": -0.76, "angle_from_the_leaving_atom": 109}, {"atoms": "Si5–O6", "group": "OH", "length_ang": 1.652, "bond_order": 0.75, "charge": -0.91, "hydrogen_bonds_accepted": 0, "angle_from_the_leaving_atom": 103}, {"atoms": "Si5–O7", "group": "OH", "length_ang": 1.636, "bond_order": 0.78, "charge": -0.97, "hydrogen_bonds_accepted": 0, "angle_from_the_leaving_atom": 111}], "highest_filled_eV": -9.745, "lowest_empty_eV": 0.86}, "etchant_with_its_waters": {"molecules": "F⁻ + 3 H₂O", "highest_filled_eV": -11.043, "imaginary_modes_counted_as_real_per_cm": ["44i"]}}, "mechanism": "associative: the centre takes a new group, and the bond breaks afterwards", "lowest_path_found": [{"point": "the reactants' complex", "molecules": "Si₂C₃H₁₃NO₃ + F⁻ + 3 H₂O", "free_energy_at_25_C_kJ_per_mol": {"ωB97M-V": 24.1, "PBE0-D3(BJ)": 19.2, "r²SCAN-D4": 12.6, "LC-ωPBE-D3(BJ)": 25.7, "ωB97M-V in C-PCM": 25.4}, "energy_without_thermal_terms_by_ωB97M-V_kJ_per_mol": -53.0, "centre": "Si5", "centre's_charge": 1.78, "centre's_neighbours": [{"atoms": "Si5–O8", "group": "O(Si), which leaves", "length_ang": 1.665, "bond_order": 0.67, "charge": -1.02, "hydrogen_bonds_accepted": 0}, {"atoms": "Si5–C4", "group": "CH₂(C)", "length_ang": 1.874, "bond_order": 0.73, "charge": -0.76, "angle_from_the_leaving_atom": 106}, {"atoms": "Si5–O6", "group": "OH", "length_ang": 1.652, "bond_order": 0.75, "charge": -0.96, "hydrogen_bonds_accepted": 0, "angle_from_the_leaving_atom": 104}, {"atoms": "Si5–O7", "group": "O", "length_ang": 1.605, "bond_order": 0.9, "charge": -1.06, "hydrogen_bonds_accepted": 3, "angle_from_the_leaving_atom": 112}], "imaginary_modes_counted_as_real_per_cm": ["29i"]}, {"point": "saddle 1", "what": "Between the two ends of its descents, Si5–F10 forms.", "unstable_mode_per_cm": "116i", "that_mode_mostly_changes": ["Si5–F10"], "free_energy_at_25_C_kJ_per_mol": {"ωB97M-V": 54.8, "PBE0-D3(BJ)": 67.4, "r²SCAN-D4": 54.9, "LC-ωPBE-D3(BJ)": 69.8, "ωB97M-V in C-PCM": 51.5}, "energy_without_thermal_terms_by_ωB97M-V_kJ_per_mol": -26.9, "centre": "Si5", "centre's_charge": 1.78, "centre's_neighbours": [{"atoms": "Si5–O8", "group": "O(Si), which leaves", "length_ang": 1.71, "bond_order": 0.59, "charge": -1.04, "hydrogen_bonds_accepted": 0}, {"atoms": "Si5–C4", "group": "CH₂(C)", "length_ang": 1.88, "bond_order": 0.76, "charge": -0.73, "angle_from_the_leaving_atom": 99}, {"atoms": "Si5–O6", "group": "OH", "length_ang": 1.664, "bond_order": 0.73, "charge": -0.91, "hydrogen_bonds_accepted": 0, "angle_from_the_leaving_atom": 95}, {"atoms": "Si5–O7", "group": "OH", "length_ang": 1.677, "bond_order": 0.72, "charge": -0.92, "hydrogen_bonds_accepted": 0, "angle_from_the_leaving_atom": 94}, {"atoms": "Si5–F10", "group": "F", "length_ang": 2.114, "bond_order": 0.25, "charge": -0.66, "hydrogen_bonds_accepted": 2, "angle_from_the_leaving_atom": 174}]}, {"point": "intermediate 1", "what": "an adduct", "molecules": "Si₂C₃H₁₃NO₃F⁻ + 3 H₂O", "free_energy_at_25_C_kJ_per_mol": {"ωB97M-V": 46.7, "PBE0-D3(BJ)": 59.3, "r²SCAN-D4": 48.1, "LC-ωPBE-D3(BJ)": 59.8, "ωB97M-V in C-PCM": 47.3}, "energy_without_thermal_terms_by_ωB97M-V_kJ_per_mol": -35.8, "centre": "Si5", "centre's_charge": 1.78, "centre's_neighbours": [{"atoms": "Si5–O8", "group": "O(Si), which leaves", "length_ang": 1.762, "bond_order": 0.53, "charge": -1.02, "hydrogen_bonds_accepted": 1}, {"atoms": "Si5–C4", "group": "CH₂(C)", "length_ang": 1.888, "bond_order": 0.75, "charge": -0.73, "angle_from_the_leaving_atom": 95}, {"atoms": "Si5–O6", "group": "OH", "length_ang": 1.691, "bond_order": 0.7, "charge": -0.91, "hydrogen_bonds_accepted": 0, "angle_from_the_leaving_atom": 90}, {"atoms": "Si5–O7", "group": "OH", "length_ang": 1.697, "bond_order": 0.67, "charge": -0.87, "hydrogen_bonds_accepted": 1, "angle_from_the_leaving_atom": 90}, {"atoms": "Si5–F10", "group": "F", "length_ang": 1.84, "bond_order": 0.4, "charge": -0.65, "hydrogen_bonds_accepted": 1, "angle_from_the_leaving_atom": 175}]}, {"point": "saddle 2", "what": "Between the two ends of its descents, Si5–O8 breaks.", "unstable_mode_per_cm": "168i", "that_mode_mostly_changes": ["Si5–O8"], "free_energy_at_25_C_kJ_per_mol": {"ωB97M-V": 70.4, "PBE0-D3(BJ)": 79.7, "r²SCAN-D4": 67.5, "LC-ωPBE-D3(BJ)": 84.8, "ωB97M-V in C-PCM": 68.6}, "energy_without_thermal_terms_by_ωB97M-V_kJ_per_mol": -12.7, "centre": "Si5", "centre's_charge": 1.82, "centre's_neighbours": [{"atoms": "Si5–O8", "group": "O(Si), which leaves", "length_ang": 2.314, "bond_order": 0.22, "charge": -1.04, "hydrogen_bonds_accepted": 2}, {"atoms": "Si5–C4", "group": "CH₂(C)", "length_ang": 1.872, "bond_order": 0.77, "charge": -0.73, "angle_from_the_leaving_atom": 86}, {"atoms": "Si5–O6", "group": "OH", "length_ang": 1.663, "bond_order": 0.74, "charge": -0.91, "hydrogen_bonds_accepted": 0, "angle_from_the_leaving_atom": 82}, {"atoms": "Si5–O7", "group": "OH", "length_ang": 1.657, "bond_order": 0.73, "charge": -0.9, "hydrogen_bonds_accepted": 0, "angle_from_the_leaving_atom": 84}, {"atoms": "Si5–F10", "group": "F", "length_ang": 1.668, "bond_order": 0.54, "charge": -0.63, "hydrogen_bonds_accepted": 0, "angle_from_the_leaving_atom": 174}]}, {"point": "the products' complex", "molecules": "SiC₃H₁₀NO₂F + SiH₃O⁻ + 3 H₂O", "free_energy_at_25_C_kJ_per_mol": {"ωB97M-V": 41.5, "PBE0-D3(BJ)": 34.1, "r²SCAN-D4": 24.7, "LC-ωPBE-D3(BJ)": 49.0, "ωB97M-V in C-PCM": 38.0}, "energy_without_thermal_terms_by_ωB97M-V_kJ_per_mol": -42.4, "centre": "Si5", "centre's_charge": 1.83, "centre's_neighbours": [{"atoms": "Si5–O8", "group": "O(Si), which leaves", "length_ang": 4.515, "bond_order": 0, "charge": -1.05, "hydrogen_bonds_accepted": 3}, {"atoms": "Si5–C4", "group": "CH₂(C)", "length_ang": 1.868, "bond_order": 0.74, "charge": -0.76}, {"atoms": "Si5–O6", "group": "OH", "length_ang": 1.652, "bond_order": 0.73, "charge": -0.96, "hydrogen_bonds_accepted": 0}, {"atoms": "Si5–O7", "group": "O", "length_ang": 1.589, "bond_order": 0.98, "charge": -1.1, "hydrogen_bonds_accepted": 2}, {"atoms": "Si5–F10", "group": "F", "length_ang": 1.645, "bond_order": 0.58, "charge": -0.61, "hydrogen_bonds_accepted": 0}]}], "barrier": {"at_25_C_kJ_per_mol": {"ωB97M-V": 70.4, "PBE0-D3(BJ)": 79.7, "r²SCAN-D4": 67.5, "LC-ωPBE-D3(BJ)": 84.8, "ωB97M-V in C-PCM": 68.6}, "range_over_the_methods_kJ_per_mol": 17.3, "that_range_as_percent_of_ωB97M-V's_barrier": 25, "by_ωB97M-V_it_runs": "from the separate reactants to saddle 2", "its_parts_by_ωB97M-V_kJ_per_mol": {"energy_in_a_vacuum": -94.3, "the_continuum": 81.6, "zero_point_energy": 17.6, "thermal_enthalpy": -5.8, "minus_T_times_entropy": 71.3}, "the_same_rise_by_the_structures'_B3LYP-D4_kJ_per_mol": 93.2}, "rates": [{"celsius": 25, "barrier_by_ωB97M-V_kJ_per_mol": 70.4, "log10_of_the_rate_per_second_with_1_mol_per_L_of_etchant": {"ωB97M-V": 0.5, "PBE0-D3(BJ)": -1.2, "r²SCAN-D4": 1.0, "LC-ωPBE-D3(BJ)": -2.1, "ωB97M-V in C-PCM": 0.8}, "log10_of_the_dilute_rate_constant_from_the_separate_reactants_by_ωB97M-V_L_per_mol_s": 0.5}, {"celsius": 80, "barrier_by_ωB97M-V_kJ_per_mol": 82.8, "log10_of_the_rate_per_second_with_1_mol_per_L_of_etchant": {"ωB97M-V": 0.6, "PBE0-D3(BJ)": -0.7, "r²SCAN-D4": 1.1, "LC-ωPBE-D3(BJ)": -1.5, "ωB97M-V in C-PCM": 0.9}}], "net_reaction": {"about": "That bond's reaction with the neutral reagent, between separate molecules in the continuum with no explicit water, each at 1 mol/L but for water, which is pure. Against eight measured equilibria, ωB97M-V's net reactions are 28 kJ/mol (109%) too favourable for the four in which HF replaces a borate's OH, and 6 (47%) off on average for the rest. Against the NBS tables (Wagman et al., J. Phys. Chem. Ref. Data 11, Suppl. 2, 1982), ωB97M-V in SMD hydrates a lone HF 14 kJ/mol (43%) too weakly, and a water 4 kJ/mol (16%) too strongly, which by itself makes the side with HF too high.", "smiles": "F + NCCC[Si](O)(O)O[SiH3] >> NCCC[Si](O)(O)F + O[SiH3]", "free_energy_at_25_C_kJ_per_mol": {"ωB97M-V": -34.3, "PBE0-D3(BJ)": -32.6, "r²SCAN-D4": -37.7, "LC-ωPBE-D3(BJ)": -31.2, "CCSD(T)": -32.1, "ωB97M-V in C-PCM": -32.0}, "energy_without_thermal_terms_by_ωB97M-V_kJ_per_mol": -27.2}, "other_saddles_or_held_points": {"about": "These are the structures' own B3LYP-D4 energies, with no thermal terms, above the reactants' complex. None is on the paths above.", "list": [{"between": ["the reactants' complex", "an adduct"], "is_a_saddle": true, "energy_kJ_per_mol": 77.7, "changing_bonds_ang": ["Si–F 2.10"]}, {"between": ["the products' complex", "an adduct"], "is_a_saddle": true, "energy_kJ_per_mol": 87.1, "changing_bonds_ang": ["Si–O 2.17"]}]}, "starts_in_the_search": 10430, "series": ["Si(OH)₂R–OSiH₃, in which what changes is the group R on the centre", "Si((CH₂)₃NH₂)(OH)₂–OSiH₃ with each etchant"], "structures_ang": {"the separate cluster": ["N -1.645 1.222 -0.541", "C -1.725 1.026 0.921", "C -0.429 0.479 1.525", "C -0.115 -1.003 1.228", "Si 0.409 -1.446 -0.498", "O 0.758 -3.052 -0.661", "O -0.729 -1.025 -1.596", "O 1.846 -0.723 -0.836", "Si 2.618 0.637 -1.335", "H -0.970 1.961 -0.756", "H -2.544 1.548 -0.900", "H -2.550 0.322 1.120", "H -1.980 1.973 1.430", "H 0.413 1.124 1.210", "H -0.506 0.608 2.617", "H -0.988 -1.626 1.496", "H 0.703 -1.336 1.892", "H 0.031 -3.684 -0.559", "H -1.173 -0.143 -1.300", "H 3.622 0.272 -2.364", "H 3.306 1.265 -0.182", "H 1.648 1.602 -1.910"], "the reactants' complex": ["N 0.915 1.868 0.227", "C 1.376 1.376 1.556", "C 1.729 -0.111 1.548", "C 0.533 -1.082 1.500", "Si -0.440 -1.221 -0.096", "O 0.485 -1.951 -1.255", "O -1.036 0.194 -0.563", "O -1.639 -2.335 0.204", "Si -3.183 -2.500 0.721", "F 1.752 -0.485 -2.949", "O -2.838 1.317 1.017", "O 2.956 1.372 -1.672", "O -0.545 0.874 -3.128", "H 1.672 1.770 -0.489", "H 0.650 2.857 0.272", "H 0.575 1.582 2.281", "H 2.253 1.976 1.837", "H 2.303 -0.289 2.472", "H 2.430 -0.310 0.718", "H -0.175 -0.825 2.309", "H 0.896 -2.098 1.735", "H 0.989 -1.374 -1.902", "H 0.075 1.305 -0.119", "H -3.314 -2.085 2.142", "H -3.565 -3.928 0.600", "H -4.113 -1.681 -0.098", "H -2.175 0.879 0.403", "H -3.703 1.112 0.634", "H 3.122 2.087 -2.304", "H 2.512 0.644 -2.206", "H -0.819 0.651 -2.198", "H 0.323 0.411 -3.196"], "saddle 1": ["N -1.738 0.258 -2.122", "C -2.173 0.196 -0.715", "C -1.824 1.467 0.060", "C -0.324 1.785 0.194", "Si 0.702 0.588 1.218", "O 0.679 -1.044 0.892", "O 1.997 1.212 2.082", "O -0.307 0.484 2.594", "Si -1.224 -0.655 3.307", "F 2.130 0.699 -0.337", "O 3.969 -1.207 -0.512", "O 0.953 -0.018 -2.613", "O 1.545 -2.401 -1.491", "H -2.111 -0.544 -2.634", "H -2.142 1.084 -2.571", "H -1.689 -0.678 -0.251", "H -3.265 0.032 -0.641", "H -2.335 2.316 -0.431", "H -2.281 1.382 1.060", "H 0.120 1.938 -0.797", "H -0.223 2.754 0.718", "H 1.086 -1.389 0.074", "H 2.749 1.378 1.495", "H -2.205 -1.265 2.370", "H -0.407 -1.754 3.890", "H -1.984 -0.016 4.413", "H 3.350 -0.443 -0.404", "H 3.375 -1.897 -0.858", "H -0.027 0.126 -2.422", "H 1.412 0.352 -1.821", "H 1.268 -1.622 -2.044", "H 0.924 -3.113 -1.703"], "intermediate 1": ["N -2.046 1.858 -0.284", "C -0.772 2.115 0.411", "C 0.422 2.115 -0.544", "C 0.719 0.782 -1.251", "Si 1.239 -0.713 -0.221", "O 2.540 -1.657 -0.746", "O 0.569 -1.048 1.303", "O 0.105 -1.829 -0.977", "Si 0.109 -3.456 -1.114", "F 2.479 0.324 0.657", "O -2.459 -0.752 -1.041", "O 2.060 1.934 2.770", "O -2.120 -1.608 1.633", "H -2.178 2.547 -1.029", "H -2.827 1.996 0.362", "H -0.794 3.086 0.942", "H -0.644 1.337 1.181", "H 1.304 2.440 0.028", "H 0.248 2.902 -1.302", "H 1.566 0.946 -1.943", "H -0.128 0.503 -1.893", "H 3.392 -1.322 -0.433", "H 0.986 -0.562 2.027", "H 0.923 -3.919 -2.270", "H 0.622 -4.134 0.107", "H -1.289 -3.908 -1.340", "H -2.292 0.216 -0.820", "H -1.557 -1.135 -1.122", "H 1.194 2.343 2.623", "H 2.206 1.379 1.970", "H -1.151 -1.435 1.580", "H -2.425 -1.347 0.736"], "saddle 2": ["N -1.776 2.205 -0.493", "C -0.466 2.821 -0.769", "C 0.300 2.092 -1.874", "C 0.596 0.605 -1.607", "Si 1.666 0.222 -0.120", "O 2.871 -0.918 -0.235", "O 1.130 0.591 1.403", "O 0.356 -1.665 0.158", "Si -0.017 -2.797 -0.941", "F 2.721 1.510 -0.211", "O -1.998 -0.294 0.695", "O -1.501 -0.697 3.401", "O 0.544 -2.507 2.671", "H -2.338 2.193 -1.349", "H -2.295 2.786 0.169", "H -0.573 3.882 -1.062", "H 0.113 2.810 0.168", "H 1.238 2.642 -2.049", "H -0.282 2.176 -2.810", "H 1.132 0.185 -2.478", "H -0.347 0.049 -1.547", "H 2.547 -1.819 -0.099", "H 0.461 -0.003 1.771", "H -1.117 -2.373 -1.857", "H 1.147 -3.147 -1.811", "H -0.467 -4.064 -0.290", "H -1.871 0.601 0.258", "H -1.183 -0.805 0.471", "H -1.758 -0.462 2.479", "H -0.774 -1.344 3.268", "H 1.424 -2.251 2.982", "H 0.517 -2.223 1.709"], "the products' complex": ["N 0.870 -0.471 -1.188", "C 0.761 -1.947 -1.032", "C -0.298 -2.360 -0.012", "C -1.763 -2.189 -0.465", "Si -2.437 -0.450 -0.557", "O -2.604 0.166 0.967", "O -1.659 0.497 -1.568", "O 1.589 0.732 1.108", "Si 2.557 0.028 2.182", "F -4.003 -0.649 -1.023", "O 1.906 2.807 -0.585", "O -0.699 1.942 1.639", "O -0.903 2.910 -0.980", "H -0.058 -0.042 -1.462", "H 1.175 -0.011 -0.274", "H 0.536 -2.377 -2.020", "H 1.750 -2.312 -0.720", "H -0.111 -3.424 0.206", "H -0.116 -1.824 0.936", "H -2.415 -2.742 0.235", "H -1.899 -2.675 -1.449", "H -1.905 0.812 1.263", "H 0.176 1.468 1.503", "H 2.978 -1.347 1.762", "H 1.918 -0.129 3.527", "H 3.825 0.790 2.418", "H 0.962 2.940 -0.810", "H 1.880 2.061 0.072", "H 1.561 -0.229 -1.905", "H -0.800 2.472 0.819", "H -1.255 1.994 -1.245", "H -1.520 3.560 -1.346"]}, "run_times": ["search by a learned potential (OrbMol-v2) plus a model of solvation (32 atoms): 935 s on 32 vCPUs (AMD EPYC).", "convergence of saddles, with the descents to their ends, by B3LYP-D4 in C-PCM water, in PySCF, 4 runs (32 atoms): 612 to 881 s each on 16 vCPUs (AMD EPYC).", "relaxation of the lowest candidates by B3LYP-D4 in C-PCM water, in PySCF, 3 runs (32 atoms): 597 to 707 s each on 16 vCPUs (AMD EPYC, Intel Xeon).", "vibrations by B3LYP-D4 in C-PCM water, in PySCF, 5 runs (32 atoms): 689 to 918 s each on 32 vCPUs (AMD EPYC).", "def2-TZVPD single points in PySCF, in four functionals in SMD water, and in ωB97M-V also in C-PCM and a vacuum, 7 runs (32 atoms): 721 to 1,013 s each on 8 vCPUs (AMD EPYC, Intel Xeon).", "search by a learned potential (OrbMol-v2) plus a model of solvation, 6 runs (10 to 22 atoms): 93 to 347 s each on 16 vCPUs (AMD EPYC, Intel Xeon).", "relaxation of the lowest candidates by B3LYP-D4 in C-PCM water, in PySCF (22 atoms): 221 s on 8 vCPUs (AMD EPYC).", "vibrations by B3LYP-D4 in C-PCM water, in PySCF, 3 runs (18 to 22 atoms): 212 to 344 s each on 16 vCPUs (AMD EPYC, Intel Xeon).", "relaxation of the lowest candidates by B3LYP-D4 in C-PCM water, in PySCF, 5 runs (2 to 18 atoms): 12 to 267 s each on 4 vCPUs (AMD EPYC, Intel Xeon).", "vibrations by B3LYP-D4 in C-PCM water, in PySCF, 3 runs (2 to 10 atoms): 7 to 75 s each on 4 vCPUs (AMD EPYC, Intel Xeon).", "search by a learned potential (OrbMol-v2) plus a model of solvation, 2 runs (2 to 6 atoms): 11 to 18 s each on 4 vCPUs (AMD EPYC).", "def2-TZVPD single points in PySCF, in four functionals in SMD water, and in ωB97M-V also in C-PCM and a vacuum, 6 runs (2 to 22 atoms): 11 to 472 s each on 4 vCPUs (AMD EPYC, Intel Xeon)."]}